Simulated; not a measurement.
{"formula": "SnIrSe4", "space_group": "C2/m", "property": "Mössbauer parameters", "of": {"nucleus": "119Sn"}, "method": {"name": "r²SCAN+rVV10", "program": "dft", "known_error": "In our tests its isomer shifts missed 27 measured ones by 0.12 mm/s on average, and its splittings were typically a quarter off, and too large for tin(II)."}, "notes": ["The parameters are for atoms at rest. Velocities are for the γ ray of 23.87 keV. The splitting has the sign of eQVzz, for the excited level's tabulated quadrupole moment Q of −132 mb (Stone, IAEA, INDC(NDS)-0833, 2021).", "The isomer shift is against CaSnO₃ or SnO₂, from the density at the nucleus by a straight line that is fitted to the measured shifts of 27 sites. How well it ranks similar crystals hasn't been tested.", "Spin–orbit coupling is left out, which can move the gradients at and beside Sn and Ir. In our tests it moved some heavy elements' by next to nothing, and Bi's in Bi₂Se₃ by over half."], "values": {"sites": {"Sn": {"isomer_shift_mm_per_s": 1.83, "quadrupole_splitting_mm_per_s": 0.62, "Vzz_1e21_V_per_m2": -7.12, "asymmetry": 0.52, "Vzz_axis": "at 34° to its shortest bond (to Se)"}}}, "structure": {"cell": {"a": 11.545, "b": 3.707, "c": 6.658, "beta": 102.52}, "sites": [["Sn", "2a", 0, 0, 0], ["Ir", "2d", 0, 0.5, 0.5], ["Se", "4i", 0.1198, 0, 0.3964], ["Se", "4i", 0.369, 0, 0.1523]], "relaxed_in": "r²SCAN+rVV10", "starting_structure": "a calculated one from the Alexandria database"}, "ground_state": {"method": "r²SCAN+rVV10", "program": "dft", "energy_above_hull_meV_per_atom": 45, "magnetic_order": "none"}, "notes_on_the_results": {"notes": ["By Löwdin's projections, Sn's valence shell holds 1.37 s and 2.05 p electrons, of which the p orbital along the axis of Vzz holds 0.72 electrons, and the two across it 0.67 each on average. These counts move charge from anions to cations, so they compare only between sites with like neighbours, and to about 0.03 electron. In our tests an imbalance of under 0.2 electron followed the gradient poorly. In a few test crystals an s electron was worth about +3.6 mm/s of shift, and a p electron −0.4."]}, "run_times": {"this_property": ["r²SCAN+rVV10 single point with electric field gradients, 2 runs (6 atoms): 16 s (1,536 k-points) and 24 s (3,240 k-points) on 16 vCPUs (AMD EPYC).", "r²SCAN+rVV10 single point (6 atoms, 756 k-points): 15 s on 16 vCPUs (AMD EPYC).", "Together these used 15 vCPU-minutes."]}}